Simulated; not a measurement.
{"fragment": "SiHF2", "formula": "SiHF2", "face": "NiSi₂(111)", "about": "Part of a network of reactions for the thermal atomic layer deposition of NiSi2 on itself. The slab was cut from the crystal at rev-vdW-DF2's lattice (a = 5.437 Å), and is 10.9 Å thick, with its lowest 50% of atoms held and Si outermost. In rev-vdW-DF2 it had the lowest surface energy of 18 endings of 9 low-index faces that aren't polar, each in its smallest cell, at chemical potentials midway between those of the film's equilibria with its two neighbouring solids. In rev-vdW-DF2's tests of this slab with Cl, CO and an adatom, a finer k-mesh than the energies' moved an energy of adsorption by up to 0.02 eV (2.5%), a wider cell (where the site was the same) by 0.009 eV (1.1%), and more held layers by 0.01 eV (1.2%), where the percentages are of those energies' mean size.", "method": "Plane-wave PAW DFT. rev-vdW-DF2 made the structures and vibrations, from starts that learned potentials proposed, and r²SCAN+rVV10, optB88-vdW and RPBE are single points on those structures. optB88-vdW is close kin to rev-vdW-DF2, so their agreement shows little, and RPBE has no dispersion, so it binds large fragments too weakly. A star marks what is adsorbed. Each fragment is alone in its cell on a clean face, where a film that grows is crowded and rough. Energies are electronic, with no zero-point energy unless they say so. The slab is Ni36Si72, with its lowest 54 atoms held, in a cell of 1.15 nm² by 27.5 Å, with a dipole correction. Its k-mesh is 2×2 shifted for structures and 3×3 shifted for energies, which are extrapolated from a Gaussian smearing of 0.2 eV. Each energy had a search for lower electronic states. rev-vdW-DF2's also tested for a magnet, and the other methods have spin only where it found one. Free molecules and solids were relaxed in rev-vdW-DF2 too, in cells and meshes of their own, and each method has one cutoff for them and the slab. Atoms count as bonded within 1.22 times the sum of their covalent radii plus 0.1 Å, and hollows of different stacking aren't told apart. Wavenumbers are with the slab held still, so by the reduced mass the stretch of a bond to one of its atoms is too low, by up to about half where that atom is much the lighter.", "search": "The learned potential PET-MAD relaxed 112 starts, which were made by docking it at random sites. It then tried 64 changes to the lowest. Another learned potential relaxed 144 more starts. DFT relaxed 4 of the proposed structures.", "known_errors": ["Against 9 binding energies of H, O and small molecules on Ru, Rh and Ir, derived from measurements, the mean absolute error was 0.33 eV (29% of the mean size) in rev-vdW-DF2, 0.49 (43%) in r²SCAN+rVV10, 0.33 (29%) in optB88-vdW and 0.29 (25%) in RPBE. In rev-vdW-DF2, all of them were too strong. RPBE's error is mostly that of NH₃ and two alkanes, which it binds too weakly or not at all. In rev-vdW-DF2, 7 differences between them of over 0.2 eV (0.61 on average) were 25% off, and 100% had the right sign. So rev-vdW-DF2 missed our pass mark (0.2 eV and 25%, with differences under 50% off and 85% right in sign). Trends between faces are barely tested. No measured case had a halogen, a precursor or a large ligand, or was on Mo or a compound.", "A random 75 early fragments were searched again, about three times as hard and from another seed. In rev-vdW-DF2 that found a state over 0.1 eV lower (3% of a mean formation energy) in 6 of them, by at most 0.8 eV. The larger ones among them had had about 50 to 65 starts on PET-MAD, where later ones have 112."], "first_starts_that_became_something_else_on_PET-MAD": {"SiHF* + F*": 13, "SiF2* + H*": 3, "SiH* + 2 F*": 1}, "formation_energy_eV": {"reaction": "2 HF(g) + SiH4(g) → SiHF2* + 2.5 H2(g)", "rev-vdW-DF2": -3.03, "r²SCAN+rVV10": -3.27, "optB88-vdW": -3.19, "RPBE": -2.42, "range": "0.85 eV, 29% of their mean size (0.24 eV without RPBE)", "signs": "agree"}, "in_rev-vdW-DF2": {"bonded": "Si to 1 Si", "bonds_to_the_slab_Å": {"Si2–Si(s)": [2.34]}, "own_bonds_Å": {"F1–Si2": 1.61, "Si2–H3": 1.49, "Si2–F4": 1.61}, "bader_charge_e": -0.07, "bader_charges_e": {"F1": -0.86, "Si2": 2.28, "H3": -0.64, "F4": -0.86}, "work_function_eV": {"clean": 4.74, "with_it": 5.04}, "largest_move_of_a_slab_atom_Å": 0.04, "wavenumbers_cm-1": "27 28 42 153 154 311 330 763 764 805 878 2154", "poses_and_their_eV_above_it_on_the_structures_mesh": [["Si to 1 Si", 0.0], ["Si to 1 Ni and 2 Si", 0.46]], "structure_Å": "F1 0.00 0.00 2.89; Si2 1.29 0.76 2.31; H3 1.29 2.15 2.85; F4 2.57 0.00 2.90; Si(s) 1.31 0.64 -0.03"}, "run_times": ["a search for a fragment's poses with the learned potential PET-MAD (112 atoms): 694 s on 16 vCPUs (AMD EPYC).", "relaxations with a learned potential, and not DFT (112 atoms): 19 s on one shared H100.", "rev-vdW-DF2 relaxation of a slab, 5 runs (108 to 112 atoms): 33 to 665 s each on 16 vCPUs (AMD EPYC, Intel Xeon).", "rev-vdW-DF2 single point on a slab, with a search for lower electronic states, 3 runs (108 to 112 atoms): 26 to 1,037 s each on 16 vCPUs (AMD EPYC, Intel Xeon).", "r²SCAN+rVV10 single point on a slab, with a search for lower electronic states, 2 runs (108 to 112 atoms): 128 to 149 s each on 16 vCPUs (AMD EPYC).", "optB88-vdW single point on a slab, with a search for lower electronic states, 2 runs (108 to 112 atoms): 47 to 75 s each on 16 vCPUs (AMD EPYC, Intel Xeon).", "RPBE single point on a slab, with a search for lower electronic states, 2 runs (108 to 112 atoms): 45 to 59 s each on 16 vCPUs (AMD EPYC).", "rev-vdW-DF2 force constants of an adsorbate by finite differences in the DFT code (112 atoms): 363 s on 16 vCPUs (AMD EPYC)."]}